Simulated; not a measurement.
{"formula": "Nb2VTe4", "space_group": "C2/m", "property": "band gap", "method": {"name": "HSE06, without phonons or spin–orbit coupling", "program": "dft", "known_error": "In our tests HSE06 left no gap in two magnets that are measured to have one of about 1 eV or more."}, "notes": ["The calculation keeps the crystal's symmetry, so it could miss a gap that needs orbitals or charges to order, or atoms to pair.", "The remaining notes are on the crystal's structure and ground state.", "A non-collinear magnetic order, of which none was calculated, may be lower.", "r²SCAN can give a metal moments that are too large, or that the real one lacks, and can choose the wrong order."], "caution": "The crystal's structure or ground state is in some doubt; see the notes after the results.", "values": {"band_gap_eV": 0.0}, "structure": {"cell": {"a": 14.824, "b": 3.77, "c": 6.81, "beta": 116.12}, "sites": [["Nb", "4i", 0.255, 0, 0.3259], ["V", "2a", 0, 0, 0], ["Te", "4i", 0.1007, 0, 0.4477], ["Te", "4i", 0.3608, 0, 0.0222]], "relaxed_in": "r²SCAN", "starting_structure": "a calculated one from the Alexandria database"}, "ground_state": {"method": "r²SCAN", "program": "dft", "energy_above_hull_meV_per_atom": 9, "band_gap_eV": 0.0, "band_gap_with_spin_orbit_eV": 0.0, "magnetic_order": "antiferromagnetic"}, "notes_on_the_results": {"notes": ["The remaining notes are on the crystal's structure and ground state.", "In its magnetic order, a distortion shifts atoms by up to 0.02 Å, which is averaged out in the structure that is given."]}, "run_times": {"this_property": ["HSE06 single point with band energies, 2 runs (14 atoms, 48 k-points, bands at 11 k-points, spin-polarised): 61 to 84 s each on 32 vCPUs (AMD EPYC).", "PBEsol+U single point, 4 runs (14 atoms, 8 k-points, spin-polarised): 11 to 17 s each on 4 vCPUs (AMD EPYC), summing to 55 s.", "PBEsol+U search for the lowest filling of the orbitals (14 atoms, 8 k-points, spin-polarised, light settings): 5.7 min on 4 vCPUs (AMD EPYC).", "PBEsol+U single point, 2 runs (14 atoms, 8 k-points, spin-polarised): 41 to 94 s each on 4 vCPUs (AMD EPYC).", "Together these used 1.9 vCPU-hours."]}}